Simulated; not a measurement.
{"formula": "WS2", "space_group": "P6_3/mmc", "property": "a dopant's or impurity's charge states, levels and formation energy", "of": {"defect": "interstitial Ta"}, "series": ["Guests between the atoms in WS2 (P6_3/mmc)", "Ta between the atoms in different crystals"], "results": {"r²SCAN+rVV10": {"method": {"name": "r²SCAN+rVV10 supercell at one k-point, searched from several starting structures in PBEsol, with more supplied afterwards, corrected for its size, and set against HSE06's band edges, with the energies of the states that are stable or nearly so from a larger supercell of 114 atoms at four k-points", "program": "VASP 6.6.1 for the supercells and the alignment of the band edges, and our DFT code for the host's permittivities, gap in HSE06 and competing phases, with our own scripts for the search, the relaxations and the size correction", "known_error": "As it's run here, against 10 measured levels of interstitials (all in Si or Ge), this method was 0.08 eV off on average, or 7% of the gap (18% at worst), where guessing mid-gap is 27% off. Any that it didn't find in the gap (2) count as at its edge. That passed our mark. As it's run here, against 33 measured levels of 4d and 5d metals on a site (21 in Si or Ge), this method was 0.18 eV off on average, or 14% of the gap (35% at worst), and mostly too high, where guessing mid-gap is 26% off. Any that it didn't find in the gap (5) count as at its edge. That passed our mark. The tests of the method as it's run here weren't blind: the calculation, and our rules for which values count, were refined after results on those cases had been seen, though nothing was fitted to them. Formation energies were checked only for 8 interstitial 3d metals in Si, and were 0.43 eV (16%) from measured ones on average, and mostly too low.", "formation_energies": "They are VASP's, all lowered by 0.05 eV, which is our DFT code's difference from it on single points at a charge of 0, each with its own elements. That is because VASP's PAW files here are lighter."}, "values": {"host_band_gap_in_HSE06_eV": 1.58, "stable_charges": [2, 1, 0, -1], "further_charges_may_be_stable": true, "transition_levels": [{"charges": "+2/+1", "above_valence_band_eV": 0.54, "below_conduction_band_eV": 1.04}, {"charges": "+1/0", "above_valence_band_eV": 0.64, "below_conduction_band_eV": 0.95}, {"charges": "0/-1", "above_valence_band_eV": 1.28, "below_conduction_band_eV": 0.3}], "formation_energy_with_fermi_level_at_valence_band_top_eV": {"+4": 4.55, "+3": 3.93, "+2": 3.91, "+1": 4.45, "0": 5.09, "-1": 6.37}, "formation_energy_with_fermi_level_in_mid_gap_eV": 5.09, "growth_for_these_energies": {"favours_the_defect": "most", "chemical_potentials_from_elements_at_0_K_eV": {"Ta": -1.08}, "in_equilibrium_with": ["elemental W", "solid Ta₃S₅ (structure by analogy)"]}, "unpaired_electrons": {"+2": 3, "+1": 0, "0": 5, "-1": 4}, "capture_of_a_carrier": {"check_of_the_relaxation_energy": {"method": "r²SCAN+rVV10 in VASP, on its own structures, corrected for each cell's size", "in_the_first_supercell_at_one_k_point_eV": 0.08, "in_114_atoms_with_four_k_points_eV": 0.09}, "charge_before": -1, "captures": "hole", "zero_phonon_line_eV": 1.28, "relaxation_energy_eV": 0.08, "mean_phonon_energy_meV": 49, "huang_rhys_factor": 1.7, "classical_barrier_to_nonradiative_capture_eV": 4.28, "emission_peak_if_radiative_eV": 1.2, "emission_width_at_300_K_eV": 0.18}}, "bader_charges": {"method": "Bader's partition of r²SCAN+rVV10's density in our DFT code, on VASP's structures and spins, in units of e. They are usually much smaller than formal charges.", "by_the_cell's_charge": {"+2": {"guest": 1.56, "nearest_neighbours": [{"element": "S", "count": 6, "mean_charge": -0.88, "in_the_perfect_crystal": -0.73}]}, "+1": {"guest": 1.79, "nearest_neighbours": [{"element": "S", "count": 6, "mean_charge": -0.84, "in_the_perfect_crystal": -0.73}]}, "0": {"guest": 1.72, "nearest_neighbours": [{"element": "W", "count": 1, "mean_charge": 1.1, "in_the_perfect_crystal": 1.46}, {"element": "S", "count": 6, "mean_charge": -0.85, "in_the_perfect_crystal": -0.73}]}, "−1": {"guest": 1.71, "nearest_neighbours": [{"element": "W", "count": 1, "mean_charge": 1.03, "in_the_perfect_crystal": 1.46}, {"element": "S", "count": 6, "mean_charge": -0.87, "in_the_perfect_crystal": -0.73}]}, "−2": {"guest": 1.7, "nearest_neighbours": [{"element": "W", "count": 1, "mean_charge": 0.97, "in_the_perfect_crystal": 1.46}, {"element": "S", "count": 6, "mean_charge": -0.89, "in_the_perfect_crystal": -0.73}]}}}, "second_code": {"method": "Our DFT code repeated the stable states in r²SCAN+rVV10 as single points on VASP's structures and spins, with its own PAW files and its own energies of the elements. It then searched each for a lower electronic state, with the spin free and the atoms held. The structures, the band edges, any change in a larger supercell and any hydrogen-like estimate are taken from the first calculation, so those aren't checked.", "levels_above_valence_band": {"(+2/+1)": {"VASP_eV": 0.54, "dft_eV": 0.54, "difference_as_percent_of_the_gap": -0.3}, "(+1/0)": {"VASP_eV": 0.64, "dft_eV": 0.63, "difference_as_percent_of_the_gap": -0.1}, "(0/−1)": {"VASP_eV": 1.28, "dft_eV": 1.27, "difference_as_percent_of_the_gap": -0.8}}, "formation_energy_from_the_elements_in_mid_gap": {"VASP_eV": 4.06, "dft_eV": 4.0, "difference_as_percent": -1.4}, "search_by_charge": {"+2": "It found no state more than 0.05 eV lower.", "+1": "It found no state more than 0.05 eV lower.", "0": "It found no state more than 0.05 eV lower.", "−1": "It found no state more than 0.05 eV lower.", "−2": "It found no state more than 0.05 eV lower."}}}, "HSE06": {"method": {"name": "HSE06 supercell at one k-point, with the atoms relaxed from where r²SCAN+rVV10 left them after a search in PBEsol, and from the structures that were supplied afterwards, and corrected for its size, with r²SCAN+rVV10's changes of energy in a larger supercell of 114 atoms at four k-points", "program": "Our DFT code, after the semilocal runs in VASP 6.6.1, with our own scripts for the search, the relaxations and the size correction", "known_error": "As it's run here, against 9 measured levels of interstitials (all in Si or Ge), this method was 0.13 eV off on average, or 12% of the gap (28% at worst), where guessing mid-gap is 26% off. Any that it didn't find in the gap (2) count as at its edge. That missed our pass mark, since it lacked over a fifth of the levels. It gave no value for 1 more. As it's run here, against 33 measured levels of 4d and 5d metals on a site (21 in Si or Ge), this method was 0.12 eV off on average, or 10% of the gap (32% at worst), and mostly too high, where guessing mid-gap is 26% off. Any that it didn't find in the gap (6) count as at its edge. That passed our mark. The tests of the method as it's run here weren't blind: the calculation, and our rules for which values count, were refined after results on those cases had been seen, though nothing was fitted to them."}, "values": {"host_band_gap_eV": 1.59, "stable_charges": [2, 0, -1], "further_charges_may_be_stable": true, "transition_levels": [{"charges": "+2/0", "above_valence_band_eV": 0.51, "below_conduction_band_eV": 1.08}, {"charges": "0/-1", "above_valence_band_eV": 1.38, "below_conduction_band_eV": 0.21}], "capture_of_a_carrier": {"check_of_the_relaxation_energy": {"method": "r²SCAN+rVV10 in VASP, on its own structures, corrected for each cell's size", "in_the_first_supercell_at_one_k_point_eV": 0.08, "in_114_atoms_with_four_k_points_eV": 0.09}, "charge_before": -1, "captures": "hole", "zero_phonon_line_eV": 1.38, "relaxation_energy_eV": 0.1, "mean_phonon_energy_meV": 49, "huang_rhys_factor": 2.0, "classical_barrier_to_nonradiative_capture_eV": 4.24, "emission_peak_if_radiative_eV": 1.28, "emission_width_at_300_K_eV": 0.19}}}, "DD-RSH-CAM": {"method": {"name": "DD-RSH-CAM supercell at one k-point, with the atoms relaxed from where r²SCAN+rVV10 left them after a search in PBEsol, and from the structures that were supplied afterwards, and corrected for its size, with r²SCAN+rVV10's changes of energy in a larger supercell of 114 atoms at four k-points", "program": "Our DFT code, after the semilocal runs in VASP 6.6.1, with our own scripts for the search, the relaxations and the size correction", "known_error": "As it's run here, against 9 measured levels of interstitials (all in Si or Ge), this method was 0.23 eV off on average, or 20% of the gap (54% at worst), and mostly too high, where guessing mid-gap is 26% off. Any that it didn't find in the gap (2) count as at its edge. That missed our pass mark, since it lacked over a fifth of the levels. It gave no value for 1 more. As it's run here, against 31 measured levels of 4d and 5d metals on a site (21 in Si or Ge), this method was 0.17 eV off on average, or 13% of the gap (32% at worst), and mostly too high, where guessing mid-gap is 25% off. Any that it didn't find in the gap (6) count as at its edge. That passed our mark. It gave no value for 2 more. The tests of the method as it's run here weren't blind: the calculation, and our rules for which values count, were refined after results on those cases had been seen, though nothing was fitted to them."}, "values": {"host_band_gap_eV": 1.62, "stable_charges": [2, 1, 0, -1], "further_charges_may_be_stable": true, "transition_levels": [{"charges": "+2/+1", "above_valence_band_eV": 0.5, "below_conduction_band_eV": 1.12}, {"charges": "+1/0", "above_valence_band_eV": 0.51, "below_conduction_band_eV": 1.11}, {"charges": "0/-1", "above_valence_band_eV": 1.39, "below_conduction_band_eV": 0.23}], "capture_of_a_carrier": {"check_of_the_relaxation_energy": {"method": "r²SCAN+rVV10 in VASP, on its own structures, corrected for each cell's size", "in_the_first_supercell_at_one_k_point_eV": 0.08, "in_114_atoms_with_four_k_points_eV": 0.09}, "charge_before": -1, "captures": "hole", "zero_phonon_line_eV": 1.39, "relaxation_energy_eV": 0.1, "mean_phonon_energy_meV": 48, "huang_rhys_factor": 2.0, "classical_barrier_to_nonradiative_capture_eV": 4.36, "emission_peak_if_radiative_eV": 1.29, "emission_width_at_300_K_eV": 0.19}}}}, "formation_energy_from_the_elements_in_mid_gap": {"about": "The guest comes from its element at 0 K, and any atom that it replaces returns to its own, so no compound limits their chemical potentials. The Fermi level is in the middle of HSE06's gap, and each method has its own lowest charge there. The elements have r²SCAN's structures and magnetic orders in each method, but for weak moments and moves worth under 0.05 eV, and any change that r²SCAN found in a larger supercell is added in each. Unless it's noted otherwise, the r²SCAN and rev-vdW-DF2 values are VASP's, shifted by our DFT code's difference from it on single points in r²SCAN. The HSE06 value comes from the same code and supercells as its levels, with no dispersion forces. The rev-vdW-DF2 value comes from single points in VASP on r²SCAN's structures and spins, at each charge within 0.5 eV of the lowest in r²SCAN. HSE06's and rev-vdW-DF2's formation energies haven't been checked against measurements. The charge in mid-gap is 0 in r²SCAN+rVV10, 0 in HSE06, +1 in rev-vdW-DF2. HSE06's value rests on elemental Ta, and a hybrid is poorly suited to a metal with partly filled d bands.", "r²SCAN+rVV10": {"program": "VASP, shifted towards our DFT code", "charge": 0, "energy_eV": 4.0}, "HSE06": {"program": "our DFT code", "charge": 0, "energy_eV": 4.01, "by_charge_with_fermi_level_at_valence_band_top_eV": {"+2": 2.99, "0": 4.01, "−1": 5.39}}, "rev-vdW-DF2": {"program": "VASP, shifted towards our DFT code", "charge": 1, "energy_eV": 4.36}, "agreement": {"on_the_sign": "they agree", "spread_eV": 0.36, "spread_as_percent_of_the_mean_size": 9}}, "explaining_quantities": {"about": "These are for the first supercell, and the charges that came out stable, except those whose energy is only an estimate. Each functional relaxes from the last one's structure, and stops once it's predicted to gain under 8 meV more (16 in r²SCAN, after its first step), so distances may be a few hundredths of an Å off its own minimum, or still the last one's. One k-point can split bonds that should be equal, by as much as 6% for a soft centre in a narrow gap, and so a splitting of that size doesn't show a real distortion. A guest's move off its site may be false too. Orbitals are Kohn–Sham ones at the supercell's one k-point, which misses the band edges, and count from that functional's own valence-band top with no correction for the cell's charge, so they aren't transition levels. The nearest atoms needn't all be bonded.", "host_band_edges_on_r²SCAN+rVV10's_structure_with_the_mean_potentials_aligned": {"r²SCAN+rVV10": {"valence_band_top_eV": 0.0, "conduction_band_bottom_eV": 1.15}, "HSE06": {"valence_band_top_eV": -0.25, "conduction_band_bottom_eV": 1.33}}, "host_static_permittivity_in_r²SCAN_principal_values": [5.4, 13.3, 13.3], "r²SCAN+rVV10": {"moments_and_shares": "within VASP's atomic spheres", "by_charge": {"+2": {"nearest_atoms_Å": {"S": [2.48, 2.48, 2.49, 2.49, 2.49, 2.49]}, "largest_move_of_a_host_atom_Å": 0.14, "the_cell's_moment_μB": 3, "moment_on_the_guest_μB": 1.68, "highest_filled_orbital": {"eV": 0.3, "percent_on_the_guest": 61}, "lowest_empty_orbital": {"eV": 1.25, "percent_on_the_guest": 12}}, "+1": {"no_atom_moved_in_this_functional": true, "nearest_atoms_Å": {"S": [2.49, 2.5, 2.5], "W": [2.97]}, "largest_move_of_a_host_atom_Å": 2.62, "the_cell's_moment_μB": 0, "highest_filled_orbital": {"eV": 0.1, "percent_on_the_guest": 2}, "lowest_empty_orbital": {"eV": 0.79, "percent_on_the_guest": 6}}, "0": {"no_atom_moved_in_this_functional": true, "nearest_atoms_Å": {"S": [2.42, 2.42, 2.42, 2.53, 2.53, 2.53], "W": [2.9]}, "largest_move_of_a_host_atom_Å": 2.65, "the_cell's_moment_μB": 5, "moment_on_the_guest_μB": 0.09, "highest_filled_orbital": {"eV": 0.38, "percent_on_the_guest": 1}, "lowest_empty_orbital": {"eV": 1.12, "percent_on_the_guest": 4}}, "-1": {"no_atom_moved_in_this_functional": true, "nearest_atoms_Å": {"S": [2.41, 2.42, 2.42, 2.52, 2.52, 2.54], "W": [2.91]}, "largest_move_of_a_host_atom_Å": 2.63, "the_cell's_moment_μB": 4, "moment_on_the_guest_μB": 0.1, "highest_filled_orbital": {"eV": 0.83, "percent_on_the_guest": 2}, "lowest_empty_orbital": {"eV": 1.16, "percent_on_the_guest": 4}}, "-2": {"is_settled": false, "no_atom_moved_in_this_functional": true, "nearest_atoms_Å": {"S": [2.41, 2.42, 2.42, 2.51, 2.52, 2.53], "W": [2.92]}, "largest_move_of_a_host_atom_Å": 2.63, "the_cell's_moment_μB": 3, "moment_on_the_guest_μB": 0.08, "highest_filled_orbital": {"eV": 0.87, "percent_on_the_guest": 2}, "lowest_empty_orbital": {"eV": 1.23, "percent_on_the_guest": 4}}}}, "HSE06": {"moments_and_shares": "Hirshfeld's and Voronoi's, in our DFT code", "by_charge": {"+2": {"nearest_atoms_Å": {"S": [2.49, 2.49, 2.49, 2.49, 2.49, 2.5]}, "largest_move_of_a_host_atom_Å": 0.14, "the_cell's_moment_μB": 3, "moment_on_the_guest_μB": 1.94, "highest_filled_orbital": {"eV": 0.13, "percent_on_the_guest": 51}, "lowest_empty_orbital": {"eV": 1.71, "percent_on_the_guest": 8}}, "0": {"nearest_atoms_Å": {"S": [2.41, 2.42, 2.42, 2.51, 2.52, 2.52], "W": [2.9]}, "largest_move_of_a_host_atom_Å": 2.65, "the_cell's_moment_μB": 5, "moment_on_the_guest_μB": 0.1, "highest_filled_orbital": {"eV": 0.4, "percent_on_the_guest": 1}, "lowest_empty_orbital": {"eV": 1.64, "percent_on_the_guest": 4}}, "-1": {"nearest_atoms_Å": {"S": [2.41, 2.42, 2.5, 2.51, 2.52], "W": [2.9]}, "largest_move_of_a_host_atom_Å": 2.64, "the_cell's_moment_μB": 4, "moment_on_the_guest_μB": 0.11, "highest_filled_orbital": {"eV": 0.88, "percent_on_the_guest": 2}, "lowest_empty_orbital": {"eV": 1.67, "percent_on_the_guest": 4}}, "-2": {"is_settled": false, "nearest_atoms_Å": {"S": [2.41, 2.41, 2.5, 2.5, 2.52], "W": [2.91]}, "largest_move_of_a_host_atom_Å": 2.63, "the_cell's_moment_μB": 3, "moment_on_the_guest_μB": 0.08, "highest_filled_orbital": {"eV": 0.97, "percent_on_the_guest": 3}, "lowest_empty_orbital": {"eV": 1.73, "percent_on_the_guest": 3}}}}, "DD-RSH-CAM": {"moments_and_shares": "Hirshfeld's and Voronoi's, in our DFT code", "by_charge": {"+2": {"nearest_atoms_Å": {"S": [2.49, 2.49, 2.49, 2.49, 2.5, 2.5]}, "largest_move_of_a_host_atom_Å": 0.14, "the_cell's_moment_μB": 3, "moment_on_the_guest_μB": 1.92, "highest_filled_orbital": {"eV": 0.15, "percent_on_the_guest": 50}, "lowest_empty_orbital": {"eV": 1.75, "percent_on_the_guest": 9}}, "+1": {"nearest_atoms_Å": {"S": [2.48, 2.48, 2.49], "W": [2.96]}, "largest_move_of_a_host_atom_Å": 2.61, "the_cell's_moment_μB": 0, "highest_filled_orbital": {"eV": -0.03, "percent_on_the_guest": 2}, "lowest_empty_orbital": {"eV": 1.3, "percent_on_the_guest": 4}}, "0": {"nearest_atoms_Å": {"S": [2.41, 2.42, 2.42, 2.52, 2.52, 2.52], "W": [2.9]}, "largest_move_of_a_host_atom_Å": 2.65, "the_cell's_moment_μB": 5, "moment_on_the_guest_μB": 0.1, "highest_filled_orbital": {"eV": 0.4, "percent_on_the_guest": 1}, "lowest_empty_orbital": {"eV": 1.67, "percent_on_the_guest": 4}}, "-1": {"nearest_atoms_Å": {"S": [2.41, 2.42, 2.42, 2.51, 2.51, 2.52], "W": [2.9]}, "largest_move_of_a_host_atom_Å": 2.64, "the_cell's_moment_μB": 4, "moment_on_the_guest_μB": 0.11, "highest_filled_orbital": {"eV": 0.91, "percent_on_the_guest": 2}, "lowest_empty_orbital": {"eV": 1.69, "percent_on_the_guest": 4}}, "-2": {"is_settled": false, "nearest_atoms_Å": {"S": [2.41, 2.41, 2.42, 2.5, 2.51, 2.52], "W": [2.91]}, "largest_move_of_a_host_atom_Å": 2.63, "the_cell's_moment_μB": 3, "moment_on_the_guest_μB": 0.08, "highest_filled_orbital": {"eV": 0.96, "percent_on_the_guest": 3}, "lowest_empty_orbital": {"eV": 1.75, "percent_on_the_guest": 3}}}}}, "structure": {"host": {"relaxed_in": "r²SCAN+rVV10", "relaxed_by": "our DFT code", "cell": {"a": 3.17, "c": 12.494}, "sites": [["W", "2c", "1/3", "2/3", 0.25], ["S", "4f", "1/3", "2/3", 0.6249]], "starting_structure": "a measured one from the Crystallography Open Database"}, "defect_in_r²SCAN+rVV10": {"supercell_vectors_Å": [[9.511, 0.0, 0.0], [4.756, 8.237, 0.0], [0.0, 0.0, 12.494]], "the_16_nearest_atoms_from_the_guest_by_charge_Å": {"+2": [["S", 0.0, -1.81, 1.7], ["S", 0.0, 1.81, -1.7], ["S", -1.57, 0.91, 1.7], ["S", 1.57, -0.91, -1.7], ["S", -1.57, -0.91, -1.71], ["S", 1.57, 0.91, 1.7], ["W", -1.61, -0.92, 3.26], ["W", -1.6, 0.93, -3.26], ["W", 0.01, -1.86, -3.26], ["W", 1.61, -0.93, 3.26], ["W", 0.0, 1.86, 3.26], ["W", 1.61, 0.93, -3.26], ["S", -3.16, -1.82, 1.65], ["S", -3.17, 1.82, -1.65], ["S", 3.17, 1.82, -1.65], ["S", 3.17, -1.82, 1.65]], "+1": [["S", -1.65, -0.95, -1.46], ["S", 1.67, -0.94, -1.45], ["S", 0.01, 1.92, -1.45], ["S", -1.61, -0.93, 1.66], ["S", 1.61, -0.91, 1.68], ["S", 0.01, 1.85, 1.68], ["W", -0.02, -0.01, 2.97], ["W", -3.19, 0.03, 0.16], ["W", -1.57, -2.77, 0.16], ["W", 1.59, -2.76, 0.16], ["W", -1.6, 2.76, 0.16], ["W", 3.19, 0.03, 0.17], ["W", 1.62, 2.75, 0.17], ["S", 0.02, -3.67, -1.4], ["S", -3.17, 1.85, -1.4], ["S", 3.2, 1.85, -1.39]], "0": [["S", -1.62, -0.93, -1.54], ["S", 1.62, -0.93, -1.54], ["S", 0.0, 1.87, -1.54], ["S", -1.69, -0.97, 1.61], ["S", 1.7, -0.96, 1.61], ["S", 0.01, 1.96, 1.61], ["W", 0.01, 0.0, 2.9], ["W", -1.6, 2.75, 0.03], ["W", 1.59, -2.77, 0.03], ["W", -3.19, 0.02, 0.03], ["W", -1.58, -2.77, 0.03], ["W", 1.61, 2.76, 0.03], ["W", 3.2, 0.02, 0.03], ["S", -3.17, 1.84, -1.52], ["S", 0.01, -3.67, -1.52], ["S", 3.19, 1.84, -1.52]], "-1": [["S", -1.62, -0.93, -1.53], ["S", 1.63, -0.93, -1.52], ["S", 0.01, 1.88, -1.53], ["S", 0.02, 1.93, 1.62], ["S", 1.68, -0.93, 1.64], ["S", -1.67, -0.95, 1.66], ["W", 0.02, 0.06, 2.91], ["W", -3.18, 0.02, 0.05], ["W", -1.58, -2.76, 0.06], ["W", 1.6, -2.75, 0.06], ["W", 3.19, 0.03, 0.05], ["W", -1.6, 2.76, 0.04], ["W", 1.63, 2.76, 0.04], ["S", 0.01, -3.66, -1.49], ["S", -3.17, 1.84, -1.5], ["S", 0.02, -3.65, 1.63]], "-2, not settled": [["S", -1.62, -0.94, -1.51], ["S", 1.64, -0.93, -1.51], ["S", 0.01, 1.88, -1.51], ["S", 1.65, -0.93, 1.65], ["S", 0.02, 1.9, 1.65], ["S", -1.65, -0.95, 1.66], ["W", 0.01, 0.0, 2.92], ["W", -1.58, -2.76, 0.07], ["W", -1.59, 2.76, 0.07], ["W", 1.6, -2.75, 0.07], ["W", -3.19, 0.01, 0.07], ["W", 1.61, 2.75, 0.07], ["W", 3.19, 0.01, 0.07], ["S", 0.01, -3.66, -1.47], ["S", -3.17, 1.84, -1.48], ["S", 3.2, 1.85, -1.48]]}}}, "notes": {"on all the methods": ["Charges from +5 to −5 were calculated, in a supercell of 54 atoms whose images lie 9.5 Å apart. There, at one mean-value k-point, away from Γ, VASP relaxed 164 defect structures with PBEsol, and then, with r²SCAN+rVV10, the best at each charge that the defect held. A relaxation stops, often at its first step in the second functional, once it is predicted to gain under 4 meV more in the first or 8 meV in the second (16 after its first step), and that gain is counted. One that runs out of steps may have up to 50 meV left. The size correction (after Kumagai and Oba) uses a static permittivity of 5.4 to 13.3 by axis. Of the structures in PBEsol, 108 began from random places, at charges of +4, +3, +2, +1, 0, −1, −2, −3 and −4, and eleven of these came to no usable end. Where PBEsol left other forms near the best there, the lowest few were relaxed in r²SCAN+rVV10 too. Last, ten in PBEsol began from the best structure of a nearby charge. That stage found no clearly lower state that is counted. Since the first supercell's size can decide between close structures, one more of them, at a charge of +3, was relaxed in r²SCAN+rVV10 in a larger one too. No clearly lower state came of that. After all that, four more structures were supplied, since other runs of ours suggested a lower state or a further stable charge. At +1, 0, −1 and −2 there were four that we had reached by relaxations, at this charge or others, from a structure that a separate search of ours by DFT had found for the same defect in another supercell. Each was relaxed in r²SCAN+rVV10 in the first supercell and, if it was sound there, in the larger one, which decides. That lowered r²SCAN+rVV10's own state by 0.65 eV at +1, 1.11 eV at 0, 1.26 eV at −1 and 1.61 eV at −2. Each form that we had reached so was also tried in PBEsol at any nearby charge where it seemed promising, and only the best were supplied.", "But for what was supplied, only its likeliest places and some random ones were calculated, so a lower one may have been missed.", "A guest that takes a host atom's site, and leaves that atom between the others, can count as this defect too, but the search often misses such forms. The values aren't compared with those of the two as separate defects, which may cost less.", "Only the nearest neighbours are listed, so longer bonds may be left out.", "Every value leaves out spin–orbit coupling, which in r²SCAN+rVV10 narrows the host's gap by 0.05 eV (4%). It is strong in the 5d shell of Ta, so any level or spin that involves that shell is less sure.", "The host was relaxed with its symmetry kept. On a coarser k-mesh that both codes took, VASP's gap with the supercell's PAW files differs from our DFT code's in HSE06 by +0.033 eV (+2.1%), and in DD-RSH-CAM by +0.042 eV (+2.6%). The conduction-band bottom is set by our DFT code's gap, so depths below it from VASP's cells would change by as much against VASP's own.", "DD-RSH-CAM's share of exact exchange comes from the electronic permittivity in r²SCAN, and wasn't made self-consistent. Fitted to the screening in the random-phase approximation on r²SCAN's bands, its inverse range is 1.40 Å⁻¹.", "The search can still miss a lower structure. In 91 settled defects of a random sample, twelve further random starting structures at each charge that they held lowered the least energy at some Fermi level by over 0.1 eV in 11, in r²SCAN's first supercell. The median of those falls was 0.4 eV (17% of the gap), and the largest 1.9 eV. Counting unstable charges too, 27 of 424 states fell by over 0.1 eV. This record's values include no such further random structures.", "To scale any error here, 0.1 eV is 6.3% of this crystal's gap in HSE06. The tests and other runs of ours that the methods' notes cite mostly used earlier builds of the programs."], "on r²SCAN+rVV10": ["Aligned by the mean electrostatic potential, HSE06's valence-band top lies 0.25 eV below r²SCAN+rVV10's, and its conduction-band bottom 0.19 eV above r²SCAN+rVV10's, whose gap is 1.15 eV with the supercell's settings. Unless it is said below, a deep level stays put while those edges move, so its depth changes by that edge's shift.", "With r²SCAN+rVV10, VASP also relaxed the states that are stable or nearly so in a larger supercell, of 114 atoms whose images lie 13.8 Å apart, and corrected them likewise. That changed their energies by +0.95 eV at +4, +0.54 eV at +3, +0.20 eV at +2, +0.04 eV at +1, −0.05 eV at 0, −0.05 eV at −1, +0.09 eV at −2 and +0.43 eV at −3. In that cell they and the perfect crystal were last relaxed with four k-points in place of one, which by itself changed their energies by up to 0.03 eV, except that a state with a trapped or a widely spread carrier kept one, and takes that change from a state without it. One more state was run in that cell, but at a charge of +1 in a form that isn't r²SCAN+rVV10's stable one, a carrier that was held in the first cell didn't stay localised there by our test, which can be too strict, so its energy is less sure. The results include those changes, while the structures and the relaxation that follows a capture are the first cell's. Any other charge takes the change of the nearest one that was repeated. Counting from the valence-band top, the first cell alone gave (+3/+2) at 0.32 eV; (+2/+1) at 0.71 eV; (+1/0) at 0.73 eV; (0/−1) at 1.28 eV; (−1/−2) at 1.36 eV. Not all of that is settled. A still larger cell might move (+2/+1) and (−1/−2) by up to as much again, either way.", "At a charge of +2, with three unpaired electrons and 68% of the atoms' spin on one Ta, it has 6 S at 2.49 Å. At a charge of +1, it has 6 S at 2.40 to 2.50 Å, and one W atom has moved 2.6 Å away from it. At a charge of 0, with five unpaired electrons and 65% of the atoms' spin on one W, it has 6 S at 2.42 to 2.53 Å and 1 W at 2.90 Å, and one W atom has moved 2.6 Å away from it. At a charge of −1, with four unpaired electrons and 59% of the atoms' spin on one W, it has 6 S at 2.41 to 2.54 Å and 1 W at 2.91 Å, and one W atom has moved 2.6 Å away from it. At a charge of −2, with three unpaired electrons and 53% of the atoms' spin on one W, it has 6 S at 2.41 to 2.53 Å and 1 W at 2.92 Å, and one W atom has moved 2.6 Å away from it.", "From its element at 0 K, whatever else that would form, it costs 1.08 eV less.", "At a charge of −1 the defect can capture a hole from the valence-band top, which frees 1.28 eV. The atoms then move, by 1.5 amu^½ Å in mass-weighted distance, and give 0.08 eV to phonons, so the emission peaks at 1.20 eV. By the forces that set off that motion, the phonons' mean energy is 49 meV, and so the Huang–Rhys factor is 1.7. That makes the band 0.15 eV wide at half its height in the cold, and 0.18 eV at 300 K. The two states' parabolas cross 4.3 eV up, which is the classical barrier to capture without light. Any error in HSE06's gap passes into these energies. Stiff modes rule the phonons' mean energy, so the Huang–Rhys factor is a lower bound. This isn't the light of a transition within Ta's own d or f shells, which wasn't calculated. In our tests of an earlier version of this method in GaN, emission peaks were 0.15 to 0.9 eV too low, or 4 to 26% of its gap.", "Each layer's mean position in its plane was held, since in a supercell one defect can make whole layers slide, as it couldn't in a large crystal. Where Ta has a partly filled d or f shell, its levels are less sure, since r²SCAN misplaces such a shell.", "At a charge of −2 the last electron lies on the host, is repelled by the defect, and is bound by less than the conduction-band bottom moves from r²SCAN to HSE06, so that charge isn't counted. Whether a charge more negative than −1 is stable isn't known, since that turns on an energy that this method can't give.", "These numbers aren't settled, and are only for information. With the Fermi level at the valence-band top, the formation energy came out at 7.87 eV at a charge of −2, 11.14 eV at −3, 13.09 eV at −4 and 14.87 eV at −5. Counted from the valence-band top, the runs put the level (−1/−2) at 1.50 eV.", "With the Fermi level at the valence-band top, the formation energy is 5.11 eV at a charge of +5. By these runs that charge is never stable, and in a larger cell the defect may not keep it.", "The size correction reaches 1.9 eV in the first supercell, so the energy at a charge of +4 is less sure. The charge +1 is stable by only 0.05 eV, which is within this method's error, so it may not be stable at all.", "The chemical potentials rest on energies at 0 K in r²SCAN+rVV10, by our DFT code, of the elements, the host and any competing phases, each relaxed within its symmetry and searched for lower magnetic states in small cells. Those phases were picked from lists of known and predicted crystals by earlier calculations and learned potentials' estimates, so one may have been missed. Unmeasured cells that seem to be only the host with a little of the guest weren't counted.", "The potentials depend on a compound of which our lists have no measured structure. If it isn't really so stable, the defect would usually cost less.", "At a charge of +1, 0, −1 and −2 it has in effect taken one W's site in the first supercell, so the atom without a site is the host's."], "on HSE06": ["Our DFT code then relaxed the perfect cell and 18 of the defect's structures in HSE06, on the same lattice but without dispersion forces. The perfect cell's atoms moved by up to 0.01 Å, which gained 0.04 eV, and the defect's structures were given the same moves beforehand. The valence-band top and the gap of 1.59 eV are HSE06's by our DFT code for the crystal's own cell, whose atoms were relaxed likewise, but on a k-mesh and with its symmetry kept. That widened the gap by 0.01 eV.", "A charge of −2 isn't counted, since in r²SCAN the last carrier at −2 lies on the host, and is repelled by the defect.", "At each structure's end our DFT code searched for a lower electronic state, with the net spin free. The atoms were held in that search, so it can miss a state that is lower only once they have moved. For the states that count it found none more than 0.03 eV lower.", "Last, this hybrid relaxed the defect straight from each supplied structure. At +1, 0, −1 and −2 that gave the state that counts, whose gain on relaxing is from there.", "With r²SCAN+rVV10, VASP also relaxed the states that are stable or nearly so in a larger supercell, of 114 atoms whose images lie 13.8 Å apart, and corrected them likewise. That changed their energies by +0.95 eV at +4, +0.54 eV at +3, +0.20 eV at +2, +0.04 eV at +1, −0.05 eV at 0, −0.05 eV at −1, +0.09 eV at −2 and +0.43 eV at −3. In that cell they and the perfect crystal were last relaxed with four k-points in place of one, which by itself changed their energies by up to 0.03 eV, except that a state with a trapped or a widely spread carrier kept one, and takes that change from a state without it. One more state was run in that cell, but at a charge of +1 in a form that isn't r²SCAN+rVV10's stable one, a carrier that was held in the first cell didn't stay localised there by our test, which can be too strict, so its energy is less sure. HSE06 wasn't run in that cell, and its energies at those charges are given the same changes. A still larger cell might move a level by up to as much again, either way. Any other charge takes the change of the nearest one that was repeated.", "As the Fermi level rises through the gap, the defect's charge seems to go from +2 to 0, then −1, then −2. (+2/0) lies 0.51 eV above the valence-band top and 1.08 eV below the conduction-band bottom. It takes more than one electron at once, but there the charge +1 lies 0.01 eV higher, so near that a negative U isn't shown. (0/−1) lies 1.38 eV above the valence-band top and 0.21 eV below the conduction-band bottom. (−1/−2) isn't settled, and came out 1.58 eV above the valence-band top and 0.01 eV below the conduction-band bottom.", "Counting from the valence-band top, the study from r²SCAN+rVV10's energies, in HSE06's gap of 1.58 eV on r²SCAN's structure, has (+2/+1) at 0.54 eV; (+1/0) at 0.63 eV; (0/−1) at 1.28 eV; (−1/−2) at 1.50 eV. Not all of that study's levels are settled.", "At a charge of +2, with three unpaired electrons and 64% of the atoms' spin on one Ta, it has 6 S at 2.49 Å. At a charge of 0, with five unpaired electrons and 56% of the atoms' spin on one W, it has 6 S at 2.41 to 2.52 Å and 1 W at 2.90 Å, and one W atom has moved 2.6 Å away from it. At a charge of −1, with four unpaired electrons and 50% of the atoms' spin on one W, it has 6 S at 2.40 to 2.52 Å and 1 W at 2.90 Å, and one W atom has moved 2.6 Å away from it. At a charge of −2, with three unpaired electrons and 47% of the atoms' spin on one W, it has 6 S at 2.40 to 2.52 Å and 1 W at 2.91 Å, and one W atom has moved 2.6 Å away from it.", "The defect's own relaxation in HSE06 gained 0.01 eV at +5, 0.01 eV at +4, 0.00 eV at +3, 0.00 eV at +2, 0.01 eV at +1, 0.01 eV at 0, 0.01 eV at −1, 0.02 eV at −2, 0.03 eV at −3, 0.02 eV at −4 and 0.04 eV at −5.", "At a charge of −1 the defect can capture a hole from the valence-band top, which frees 1.38 eV. The atoms then move, by 1.6 amu^½ Å in mass-weighted distance, and give 0.10 eV to phonons, so the emission peaks at 1.28 eV. By the forces that set off that motion, the phonons' mean energy is 49 meV, and so the Huang–Rhys factor is 2.0. That makes the band 0.16 eV wide at half its height in the cold, and 0.19 eV at 300 K. The two states' parabolas cross 4.2 eV up, which is the classical barrier to capture without light. Any error in HSE06's gap passes into these energies. Stiff modes rule the phonons' mean energy, so the Huang–Rhys factor is a lower bound. This isn't the light of a transition within Ta's own d or f shells, which wasn't calculated. This hybrid's light, as it's calculated here, wasn't checked against measurement.", "Each layer's mean position in its plane was held, since in a supercell one defect can make whole layers slide, as it couldn't in a large crystal. Where Ta has a partly filled d or f shell, its levels are less sure, since its starting structures and spins come mostly from semilocal functionals, and a hybrid too can misplace such a shell. That near the conduction-band bottom, and at so high a charge, (−1/−2) may not lie in the gap at all, given the error of the correction for the cell's size.", "At a charge of 0, −1 and −2 it has in effect taken one W's site in the first supercell, so the atom without a site is the host's."], "on DD-RSH-CAM": ["Our DFT code then relaxed the perfect cell and 18 of the defect's structures in DD-RSH-CAM, on the same lattice but without dispersion forces. The perfect cell's atoms moved by up to 0.01 Å, which gained 0.03 eV, and the defect's structures were given the same moves beforehand. The valence-band top and the gap of 1.62 eV are DD-RSH-CAM's by our DFT code for the crystal's own cell, whose atoms were relaxed likewise, but on a k-mesh and with its symmetry kept. That widened the gap by 0.01 eV. DD-RSH-CAM's share of exact exchange falls from 100% at short range to 9% at long range, which is the inverse of the crystal's electronic permittivity, and is half way between at 0.3 Å. Where a band edge is made of d levels whose shell isn't full, DD-RSH-CAM's gap can be far too wide: by 1 to 3 eV in the monoxides from MnO to NiO (Liu et al., 2020, J. Phys.: Condens. Matter 32, 015502). In our tests it is 0.7 eV too wide in TiO₂, whose shell is empty, and in LiCoO₂, whose cobalt has no moment, it is 6.5 eV where HSE06 gives 4.2.", "A charge of −2 isn't counted, since in r²SCAN the last carrier at −2 lies on the host, and is repelled by the defect.", "At each structure's end our DFT code searched for a lower electronic state, with the net spin free. The atoms were held in that search, so it can miss a state that is lower only once they have moved. For the states that count it found none more than 0.03 eV lower.", "Last, this hybrid relaxed the defect straight from each supplied structure. At +1, 0, −1 and −2 that gave the state that counts, whose gain on relaxing is from there.", "With r²SCAN+rVV10, VASP also relaxed the states that are stable or nearly so in a larger supercell, of 114 atoms whose images lie 13.8 Å apart, and corrected them likewise. That changed their energies by +0.95 eV at +4, +0.54 eV at +3, +0.20 eV at +2, +0.04 eV at +1, −0.05 eV at 0, −0.05 eV at −1, +0.09 eV at −2 and +0.43 eV at −3. In that cell they and the perfect crystal were last relaxed with four k-points in place of one, which by itself changed their energies by up to 0.03 eV, except that a state with a trapped or a widely spread carrier kept one, and takes that change from a state without it. One more state was run in that cell, but at a charge of +1 in a form that isn't r²SCAN+rVV10's stable one, a carrier that was held in the first cell didn't stay localised there by our test, which can be too strict, so its energy is less sure. DD-RSH-CAM wasn't run in that cell, and its energies at those charges are given the same changes. A still larger cell might move a level by up to as much again, either way. Any other charge takes the change of the nearest one that was repeated.", "As the Fermi level rises through the gap, the defect's charge seems to go from +2 to +1, then 0, then −1, then −2. (+2/+1) lies 0.50 eV above the valence-band top and 1.12 eV below the conduction-band bottom. (+1/0) lies 0.51 eV above the valence-band top and 1.11 eV below the conduction-band bottom. (0/−1) lies 1.39 eV above the valence-band top and 0.23 eV below the conduction-band bottom. (−1/−2) isn't settled, and came out 1.58 eV above the valence-band top and 0.04 eV below the conduction-band bottom.", "Counting from the valence-band top, the study from r²SCAN+rVV10's energies, in HSE06's gap of 1.6 eV, has (+2/+1) at 0.54 eV; (+1/0) at 0.63 eV; (0/−1) at 1.28 eV; (−1/−2) at 1.50 eV. That puts (+2/+1) 1.04 eV, (+1/0) 0.95 eV, (0/−1) 0.30 eV and (−1/−2) 0.08 eV below HSE06's conduction-band bottom. Not all of that study's levels are settled.", "At a charge of +2, with three unpaired electrons and 64% of the atoms' spin on one Ta, it has 6 S at 2.49 Å. At a charge of +1, it has 6 S at 2.40 to 2.49 Å, and one W atom has moved 2.6 Å away from it. At a charge of 0, with five unpaired electrons and 56% of the atoms' spin on one W, it has 6 S at 2.41 to 2.52 Å and 1 W at 2.90 Å, and one W atom has moved 2.6 Å away from it. At a charge of −1, with four unpaired electrons and 51% of the atoms' spin on one W, it has 6 S at 2.41 to 2.52 Å and 1 W at 2.90 Å, and one W atom has moved 2.6 Å away from it. At a charge of −2, with three unpaired electrons and 48% of the atoms' spin on one W, it has 6 S at 2.41 to 2.52 Å and 1 W at 2.91 Å, and one W atom has moved 2.6 Å away from it.", "The defect's own relaxation in DD-RSH-CAM gained 0.01 eV at +5, 0.01 eV at +4, 0.01 eV at +3, 0.00 eV at +2, 0.01 eV at +1, 0.01 eV at 0, 0.01 eV at −1, 0.01 eV at −2, 0.02 eV at −3, 0.01 eV at −4 and 0.01 eV at −5.", "At a charge of −1 the defect can capture a hole from the valence-band top, which frees 1.39 eV. The atoms then move, by 1.6 amu^½ Å in mass-weighted distance, and give 0.10 eV to phonons, so the emission peaks at 1.29 eV. By the forces that set off that motion, the phonons' mean energy is 48 meV, and so the Huang–Rhys factor is 2.0. That makes the band 0.16 eV wide at half its height in the cold, and 0.19 eV at 300 K. The two states' parabolas cross 4.4 eV up, which is the classical barrier to capture without light. Any error in DD-RSH-CAM's gap passes into these energies. Stiff modes rule the phonons' mean energy, so the Huang–Rhys factor is a lower bound. This isn't the light of a transition within Ta's own d or f shells, which wasn't calculated. This hybrid's light, as it's calculated here, wasn't checked against measurement.", "Each layer's mean position in its plane was held, since in a supercell one defect can make whole layers slide, as it couldn't in a large crystal. Where Ta has a partly filled d or f shell, its levels are less sure, since its starting structures and spins come mostly from semilocal functionals, and a hybrid too can misplace such a shell. That near the conduction-band bottom, and at so high a charge, (−1/−2) may not lie in the gap at all, given the error of the correction for the cell's size.", "The charge +1 is stable by only 0.01 eV, which is within this method's error, so it may not be stable at all.", "At a charge of +1, 0, −1 and −2 it has in effect taken one W's site in the first supercell, so the atom without a site is the host's."]}, "run_times": ["HSE06 single point, with a search for lower states, in our DFT code (54 atoms): 169 s on 8 vCPUs (AMD EPYC).", "HSE06 relaxation, with a search for lower states, in our DFT code (54 atoms): 97 s on 8 vCPUs (AMD EPYC).", "HSE06 band edges of the host in our DFT code (6 atoms): 5 s on 16 vCPUs (AMD EPYC).", "HSE06 relaxation of the host's own cell in our DFT code (6 atoms): 15 s on 8 vCPUs (AMD EPYC).", "HSE06 band edges of the host in our DFT code (6 atoms): 19 s on 8 vCPUs (AMD EPYC).", "HSE06 relaxation, with a search for lower states, in our DFT code, 14 runs (55 atoms): 17 to 31 s each on one H200.", "DD-RSH-CAM single point, with a search for lower states, in our DFT code (54 atoms): 373 s on 8 vCPUs (AMD EPYC).", "DD-RSH-CAM relaxation, with a search for lower states, in our DFT code (54 atoms): 121 s on 8 vCPUs (AMD EPYC).", "DD-RSH-CAM band edges of the host in our DFT code (6 atoms): 8 s on 16 vCPUs (AMD EPYC).", "DD-RSH-CAM relaxation of the host's own cell in our DFT code (6 atoms): 13 s on 8 vCPUs (AMD EPYC).", "DD-RSH-CAM band edges of the host in our DFT code (6 atoms): 12 s on 8 vCPUs (AMD EPYC).", "DD-RSH-CAM relaxation, with a search for lower states, in our DFT code, 14 runs (55 atoms): 23 to 39 s each on one H200.", "HSE06 relaxation, with a search for lower states, in our DFT code, 5 runs (55 atoms): 18 to 31 s each on one H100.", "HSE06 single point, with a search for lower states, in our DFT code (55 atoms): 14 s on one H100.", "DD-RSH-CAM relaxation, with a search for lower states, in our DFT code, 5 runs (55 atoms): 27 to 57 s each on one H100.", "DD-RSH-CAM single point, with a search for lower states, in our DFT code (55 atoms): 21 s on one H100.", "HSE06 single point of a reference in our DFT code (1 atoms): 22 s on 8 vCPUs (Intel Xeon).", "r²SCAN+rVV10 single point, with a search for lower states, in our DFT code, 6 runs (54 to 55 atoms): 24 to 156 s each on 8 vCPUs (AMD EPYC, AMD EPYC 9755).", "r²SCAN+rVV10 single point of a reference in our DFT code (1 atoms): 6 s on 8 vCPUs (Intel Xeon)."]}